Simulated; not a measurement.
{"formula": "CaNiAl4", "space_group": "Pmma", "property": "Bader charges", "method": {"name": "r²SCAN, with Bader's analysis of the density", "program": "our DFT code", "known_error": "In our tests on over 100 crystals, our DFT code's and VASP's mean charges of an element differed by 0.01 e in the median, and by about 0.3 e at most, in perchlorates, where our DFT code's match a calculation with all the electrons."}, "notes": ["Sites are numbered by element in the order of the structure's list, and are given only where an element's atoms differ by 0.05 e or more.", "A Bader charge is not an oxidation state: in a salt it's usually smaller, and in an alloy it also counts how the atoms share the space.", "Our own script averages the atoms' charges, and gives any maximum of the density on a bond between two like atoms of a non-metal or metalloid to those atoms.", "Electrons between the atoms, as in an electride, count as an atom's unless the density has a maximum there."], "structure": {"cell": {"a": 7.652, "b": 3.969, "c": 6.885}, "sites": [["Ca", "2e", 0.25, 0, 0.3924], ["Ni", "2e", 0.25, 0, 0.8162], ["Al", "2a", 0, 0, 0], ["Al", "2f", 0.25, 0.5, 0.0507], ["Al", "4j", 0.0679, 0.5, 0.7051]], "relaxed_in": "r²SCAN", "starting_structure": "a calculated one from the Alexandria database"}, "values": {"mean_charges_e": {"Ca": 1.29, "Ni": -4.05, "Al": 0.69}, "charges_of_unlike_sites_e": {"Al1": 1.33, "Al2": 0.45, "Al3": 0.49}, "mean_basin_volumes_Å3": {"Ca": 13.9, "Ni": 30.7, "Al": 15.0}}, "ground_state": {"method": "r²SCAN", "program": "our DFT code", "energy_above_hull_meV_per_atom": 4, "magnetic_order": "none"}, "run_times": {"this_property": ["Our DFT code, r²SCAN single point with Bader charges (12 atoms, 450 k-points): 19 s on 16 vCPUs (AMD EPYC)."]}}